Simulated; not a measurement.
{"formula": "C6H4N6", "space_group": "P2_1/c", "property": "refractive index and optical absorption", "method": {"name": "r²SCAN+rVV10 by independent particles, moved to HSE06's gap, without excitons, local fields, phonons or spin–orbit coupling", "program": "dft", "known_error": "In our tests on three crystals of molecules or rare-gas atoms the refractive index was 6 to 9% too high, partly because their relaxed cells are denser than the measured ones."}, "notes": ["Local fields, which are strong in a molecule or a molecular ion, would lower the index most along its bonds, and can halve the birefringence.", "The onsets rest on HSE06's gap, which is too narrow in such crystals, and leave out excitons, which lower a real edge and so take back much of that error, or reverse it. In our two tests, that gap lay 0.3 and 0.4 eV above the measured edge of absorption.", "The remaining notes are on the crystal's structure and ground state.", "In a crystal of molecules, the gap in r²SCAN+rVV10 was typically 35 to 45% narrower than by G₀W₀ in our tests."], "values": {"refractive_index_at_long_wavelengths": 1.94, "electronic_permittivity": 3.75, "refractive_index_at_589_nm": 2.02, "refractive_index_at_589_nm_by_polarisation": {"at 34° from a": 1.79, "along b": 2.04, "at 26° from c": 2.21}, "birefringence_at_long_wavelengths": 0.375, "birefringence_at_589_nm": 0.424, "abbe_number": 15, "onset_of_direct_absorption_at_1_per_μm_eV": 4.02, "onset_above_band_gap_eV": 0.09, "onset_of_direct_absorption_at_10_per_μm_eV": 4.28, "direct_absorption_at_589_nm_per_μm": 0, "efficiency_of_an_ideal_solar_cell_0.5_μm_thick_by_direct_absorption_percent": 0.0}, "structure": {"cell": {"a": 6.686, "b": 19.95, "c": 5.15, "beta": 97.53}, "sites": [["C", "4e", 0.0117, 0.1789, 0.2459], ["C", "4e", 0.0179, 0.5886, 0.8501], ["C", "4e", 0.1507, 0.0868, 0.5172], ["C", "4e", 0.156, 0.68, 0.1212], ["C", "4e", 0.1653, 0.1325, 0.3131], ["C", "4e", 0.1709, 0.6347, 0.9189], ["H", "4e", 0.0242, 0.2141, 0.0886], ["H", "4e", 0.0298, 0.5535, 0.692], ["H", "4e", 0.2746, 0.7164, 0.1754], ["H", "4e", 0.3023, 0.6345, 0.8164], ["N", "4e", 0.3009, 0.0022, 0.7566], ["N", "4e", 0.3067, 0.5371, 0.4158], ["N", "4e", 0.3137, 0.0423, 0.5788], ["N", "4e", 0.3393, 0.1278, 0.1871], ["N", "4e", 0.3647, 0.169, 0.018], ["N", "4e", 0.4092, 0.2031, 0.859]], "relaxed_in": "r²SCAN+rVV10", "starting_structure": "a measured one from the Crystallography Open Database"}, "ground_state": {"method": "r²SCAN+rVV10", "program": "dft", "energy_above_hull_meV_per_atom": 444, "magnetic_order": "none"}, "notes_on_the_results": {"notes": ["Every transition is moved up by 0.85 eV, which makes the least direct gap 3.93 eV, as in HSE06. That is also its band gap.", "The transition across r²SCAN+rVV10's least direct gap, at Γ, is forbidden or nearly so: its Kane energy 2|p|²/m is under 0.01 eV. The first transition at that point whose mean Kane energy is 1 eV or more lies 0.49 eV higher.", "Some polarisation reaches 1 per μm at 4.00 eV, and at 4.11 eV all of them do, a spread of 0.11 eV. The first polarisation lies at 30° from c and the last at 48° from c, 78° apart.", "Up to 11 eV, the mean ε₂, smoothed by 0.1 eV, has peaks of 12 at 4.6 eV, 3.4 at 6.1 eV, 6.4 at 7.0 eV and 1.1 at 8.5 eV."]}, "run_times": {"this_property": ["HSE06 single point with band energies (64 atoms, 12 k-points, bands at 7 k-points): 46 s on 32 vCPUs (Intel Xeon).", "r²SCAN+rVV10 single point with independent-particle optics (64 atoms, 30 k-points, 277 bands, k·p interpolation between the k-points): 60 s on 16 vCPUs (Intel Xeon).", "r²SCAN+rVV10 single point with independent-particle optics (64 atoms, 30 k-points, 1 k-point for the optics, 91 empty bands): 53 s on 16 vCPUs (Intel Xeon).", "Together these used 55 vCPU-minutes."]}}